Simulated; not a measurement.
{"material": "bilayer MnAs₂Te₄", "family": "van der Waals bilayers", "design": {"layer": "MnAs2Te4"}, "joint": "bilayer MnAs₂Te₄", "method": "Two layers in vacuum, at 0 K, with their atoms and lattice relaxed in r²SCAN+rVV10 (PAW, 500 eV, and 700 eV for the lattice). They are also pressed up to 1.2 Å closer and relaxed again, and the lower minimum is kept. Stiffnesses are those between the layers' centres of mass, with each plane of atoms free to move as a whole, and that for shear is the mean of two directions. The parted layers keep the joint's lattice. Where a crystal has two unlike gaps that alternate, only one is calculated. Band gaps are found on a k-mesh, where any spin–orbit shift is r²SCAN's, and any shift to HSE06 is interpolated from a mesh that may be coarser. Energies and forces have no spin–orbit coupling or dipole correction. No other stacking, magnetic order or charge-density wave is sought.", "check_against_measurements": {"summary": "Against the shear modes of few-layer graphene, hBN and 18 stacks of chalcogenides, measured by Raman scattering or pump and probe, the mean shear stiffness was 38% off in a change between two of them, and it met the check's bar only without Bi₂Te₃ (Zhao et al., 2014), which had been set aside beforehand. It was too low in every case, and by 26 to 62% in the tellurides, among them MnBi₂Te₄ (Bartram et al., 2022), the only magnet or ternary, and one crystal's softer direction was threefold off (Froehlicher et al., 2017). Against breathing modes the normal stiffness was too low in 17 of 20 crystals, and most of its error is from Bi₂Te₃ and MnBi₂Te₄, whose measurements others contradict. The gap was 0.15 Å wider on average than 26 bulk crystals' (Crystallography Open Database), or 0.08 Å without the four whose outermost atoms are pnictogens. The work of separation missed its bar, and at 0.19 J/m² off in a change did no better than predicting none.", "properties": {"shear stiffness": {"bar": "met", "least_change_taken_as_resolved": "40%"}, "normal stiffness": {"bar": "missed, with an error in a change of 76% on all 20 crystals, against a bar of 28%, and 104% for predicting no change", "least_change_taken_as_resolved": "80%"}, "gap between the layers": {"bar": "missed, with an error in a change of 0.33 Å, against a bar of 0.15, and 0.64 for predicting no change", "least_change_taken_as_resolved": "0.35 Å"}}, "failed": {"work of separation": "an error in a change of 0.19 J/m², against a bar of 0.10 and 0.19 for predicting no change"}}, "start": "The layers began as they lie in a library's structure of the crystal, which a learned potential had relaxed. The library doesn't list that structure as measured. Their gap began at 3.06 Å. Once relaxed, they were pressed 1.2 Å closer and relaxed again, which led to the same energy, within 0.002 J/m².", "spins": "The spins began parallel. The cell's moment is 10.00 μB.", "k_mesh": [15, 15], "values": {"normal_stiffness_GPa_per_nm": 31.3, "breathing_mode_per_cm": 14.5, "breathing_mode_share_of_rigid_motion": 0.99, "shear_stiffness_GPa_per_nm": 14.7, "shear_modes_per_cm": [9.9, 10.0], "gap_between_outermost_nuclei_angstrom": 3.159, "nearest_atoms": "Te–Te", "nearest_distance_angstrom": 3.93, "work_of_separation_J_per_m2": 0.334, "rigid_pull_angstrom_and_J_per_m2": [[-0.3655, 0.0297], [-0.1855, 0.0069], [-0.0055, 0.0], [0.1745, 0.005], [0.3545, 0.0183], [0.5345, 0.0371], [0.7145, 0.0589], [0.8945, 0.0821], [1.0745, 0.1052]], "one_layer_as_it_lies_in_the_joint": {"method": "HSE06 without spin–orbit coupling", "band_gap_eV": 0.75}, "bilayer": {"method": "HSE06 without spin–orbit coupling", "band_gap_eV": 0.73}}, "structure_before_relaxing": {"lattice_angstrom": [[4.1509, 0.0, 0.0], [-2.0754, 3.5948, 0.0], [0.0, 0.0, 37.8]], "symbols": ["Mn", "Te", "Te", "As", "As", "Te", "Te", "Mn", "Te", "Te", "As", "As", "Te", "Te"], "positions_angstrom": [[0.0, 0.0, 12.332], [0.0, 2.397, 10.722], [2.075, 1.198, 13.942], [2.075, 1.198, 8.826], [0.0, 2.397, 15.838], [0.0, 0.0, 7.296], [0.0, 0.0, 17.368], [2.075, 1.198, 25.468], [0.0, 0.0, 23.858], [0.0, 2.397, 27.078], [0.0, 2.397, 21.962], [0.0, 0.0, 28.974], [2.075, 1.198, 20.432], [2.075, 1.198, 30.504]], "layer": [0, 0, 0, 0, 0, 0, 0, 1, 1, 1, 1, 1, 1, 1]}, "structure": {"lattice_angstrom": [[4.0613, 0.0, 0.0], [-2.0306, 3.5172, 0.0], [0.0, 0.0, 37.8]], "symbols": ["Mn", "Te", "Te", "As", "As", "Te", "Te", "Mn", "Te", "Te", "As", "As", "Te", "Te"], "positions_angstrom": [[0.0, 0.0, 12.228], [0.0, 2.345, 10.593], [2.031, 1.172, 13.864], [2.031, 1.172, 8.671], [0.0, 2.345, 15.781], [0.0, 0.0, 7.138], [0.0, 0.0, 17.323], [2.031, 1.172, 25.578], [0.0, 0.0, 23.942], [0.0, 2.345, 27.212], [0.0, 2.345, 22.024], [0.0, 0.0, 29.134], [2.031, 1.172, 20.482], [2.031, 1.172, 30.667]], "layer": [0, 0, 0, 0, 0, 0, 0, 1, 1, 1, 1, 1, 1, 1]}, "run_times": ["r²SCAN+rVV10 relaxation of the lattice in the DFT code, 2 runs (14 atoms): 167 to 212 s each on 16 vCPUs (AMD EPYC).", "r²SCAN+rVV10 relaxation, 3 runs (7 to 14 atoms): 42 to 65 s each on 16 vCPUs (AMD EPYC).", "r²SCAN+rVV10 single points, 90 runs (14 atoms): 17 to 547 s each on 16 vCPUs (AMD EPYC, Intel Xeon).", "r²SCAN+rVV10 band edges, 4 runs (7 to 14 atoms): 20 to 34 s each on 16 vCPUs (AMD EPYC).", "HSE06 band edges, 2 runs (7 to 14 atoms): 251 to 1,363 s each on 16 vCPUs (AMD EPYC, Intel Xeon)."]}